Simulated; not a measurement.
{"reaction": "TeMe(OH) → TeMe + OH", "what": "Loss of OH from hydroxo(methyl)tellurium as a radical, in the gas", "ligands": {"Me": "methyl", "OH": "hydroxo"}, "about": "Each species is calculated as one uncharged molecule in vacuum, in its lowest form found, whatever its form in a real solid, liquid or vapour. Molecules are chosen to fill series, and some have never been made.", "series": ["Loss of OH from MMe(OH) as a radical, in the gas", "Loss of X from TeMeX as a radical, in the gas", "Loss of OH from Te(OH)Z as a radical, in the gas"], "method": {"program": "The DFT code, in Gaussian basis sets, with all electrons and scalar relativity (X2C).", "structures": "Shapes, conformers and spins were searched with the learned potential OrbMol-v2. The lowest few of each spin were then relaxed in PBE0-D3(BJ), which also gave the harmonic vibrations. That used x2c-TZVPPall on C and H, and the energies' basis on other atoms.", "energies": "Single points on those structures, each with a search for lower electronic states, in x2c-TZVPPall (quadruple zeta from K on) with added diffuse functions, and with no counterpoise correction. Open shells are unrestricted, and so is a singlet where that lowers it. Each species has the spin that is lowest in ωB97M-V, which is the main method. ωB97M(2) is a double hybrid.", "CCSD(T)": "On restricted Hartree–Fock orbitals, in x2c-TZVPPall, plus MP2's change on going to x2c-QZVPPall with added diffuse functions. Hf to Hg instead have cc-pwCVTZ-PP and cc-pwCVQZ-PP, with core potentials. The valence is correlated, with any shells just under it, and the rest is frozen. It isn't extrapolated to a complete basis.", "thermal_terms": "An ideal gas at 1 bar, of rigid rotors with PBE0-D3(BJ)'s unscaled harmonic vibrations. The entropy of modes under about 100 cm⁻¹ is damped by Grimme's formula. Only one conformer counts, so entropies and free energies of floppy molecules are rough. All the methods share these terms, and the spin–orbit shift.", "charges_and_bond_orders": "Intrinsic charges and spin populations come from the DFT code's own form of intrinsic atomic orbitals, and bond orders are Wiberg–Mayer indices in similar orbitals.", "spin_orbit_coupling": "Its shift is that of self-consistent two-component PBE0, in a triple-zeta basis with spin–orbit core potentials on heavy atoms. A light degenerate radical has its first-order lowering instead, and a free F, Cl or Br atom has its hydride's shift plus that lowering (an atom's from the DFT code's built-in PBE atom)."}, "check_against_measurements": "This reaction counts as unchecked, as the check had too few cases like it. On 36 measured main-group bond enthalpies (nearly all to H, halogens or alkyls, and none of them to Ga or In), ωB97M-V is off by a mean of 10 kJ/mol (3.1%), and passes the marks that were set beforehand.", "check_of_the_search": "Of 139 random reactions that were searched again, with 2.5 times the effort and other random starts, 0 of 263 species and 2 of 32 saddles came out over 4 kJ/mol lower. The largest fall in a barrier was 41 kJ/mol (13%). The reaction enthalpies moved by a mean of 0.1 kJ/mol (0.04%). That leaves out 1 whose repeat hadn't ended.", "doubts": ["TeMe has a degenerate ground state, whose spin–orbit lowering (about 22 kJ/mol to first order) is treated only roughly, and may be missed in part or wholly. Every method shares that error."], "products_less_reactants": {"enthalpy_at_298_K_kJ_per_mol": {"ωB97M-V": 256.4, "PBE0-D3(BJ)": 252.6, "r²SCAN-D4": 251.9, "ωB97M(2)": 264.8, "CCSD(T)": 258.1}, "agreement": "The 5 values agree on its sign. They span 13 kJ/mol, or 5% of ωB97M-V's.", "its_parts_kJ_per_mol": {"ωB97M-V electronic energy": 292.2, "spin–orbit shift": -23.2, "PBE0-D3(BJ) zero-point energy": -17.6, "heating to 298 K": 5.0}, "PBE0-D3(BJ)_entropy_at_298_K_J_per_mol_K": 131, "ωB97M-V_Gibbs_energy_at_1_bar_kJ_per_mol": {"298 K": 217, "500 K": 190, "700 K": 163}, "D3(BJ)_dispersion's_part_of_PBE0's_value_kJ_per_mol": 3.7}, "the_broken_bond_in_PBE0-D3(BJ)": {"ligand": "OH", "distances_Å": {"Te–O": 1.968}, "bond_order": 0.82, "relaxed_force_constant_N_per_m": 320, "ligand's_intrinsic_charge_e": -0.43, "ligand's_Bader_charge_e": -0.56, "electronic_energy_to_part_the_unrelaxed_fragments_kJ_per_mol": 288, "their_relaxation_afterwards_kJ_per_mol": {"the rest": 0, "the ligand": 0}}, "ceilings_on_the_rate": {"method": "A rough ceiling, as no path was searched: the equilibrium constant, times the rate at which the two products would rejoin if every collision of hard spheres 5 Å across did so, and at most kT/h. A barrier to rejoining, a change of spin or the need to line up makes the real rate lower, perhaps by powers of ten. It's the forward rate alone, in the high-pressure limit, so a small molecule at a reactor's pressure can be far slower, and a surface far faster. The rates aren't checked against measurements, and an error of 10 kJ/mol changes one 8-fold at 300 °C. The methods share their entropies, whose error can be tenfold too, and isn't in the spread.", "200 °C": {"log10_of_the_rate_per_s": {"ωB97M-V": -11.4, "PBE0-D3(BJ)": -11.0, "r²SCAN-D4": -10.9, "ωB97M(2)": -12.3, "CCSD(T)": -11.6}, "spread_across_methods_in_powers_of_ten": 1.4, "in_ωB97M-V": {"set_by": "the products' parting", "ΔH_kJ_per_mol": 257, "log10_of_the_prefactor_of_exp(−ΔH/RT)_per_s": 16.9}}, "300 °C": {"log10_of_the_rate_per_s": {"ωB97M-V": -6.5, "PBE0-D3(BJ)": -6.1, "r²SCAN-D4": -6.1, "ωB97M(2)": -7.2, "CCSD(T)": -6.6}, "spread_across_methods_in_powers_of_ten": 1.2, "in_ωB97M-V": {"set_by": "the products' parting", "ΔH_kJ_per_mol": 256, "log10_of_the_prefactor_of_exp(−ΔH/RT)_per_s": 16.9}}, "400 °C": {"log10_of_the_rate_per_s": {"ωB97M-V": -3.0, "PBE0-D3(BJ)": -2.7, "r²SCAN-D4": -2.7, "ωB97M(2)": -3.7, "CCSD(T)": -3.2}, "spread_across_methods_in_powers_of_ten": 1.0, "in_ωB97M-V": {"set_by": "the products' parting", "ΔH_kJ_per_mol": 256, "log10_of_the_prefactor_of_exp(−ΔH/RT)_per_s": 16.8}}}, "species": [{"species": "TeMe(OH)", "name": "hydroxo(methyl)tellurium", "formula": "CH4OTe", "spin": "singlet", "starts_relaxed": {"by the learned potential": 32, "by DFT, until clearly higher": 3}, "in_PBE0-D3(BJ)": {"bonds_to_the_centre": [{"ligand": "Me", "count": 1, "distances_Å": {"Te–C": 2.127}, "bond_order": 0.98, "relaxed_force_constant_N_per_m": 222, "ligand's_intrinsic_charge_e": -0.15}, {"ligand": "OH", "count": 1, "distances_Å": {"Te–O": 1.968}, "bond_order": 0.82, "relaxed_force_constant_N_per_m": 320, "ligand's_intrinsic_charge_e": -0.43}], "angles_degrees": {"C–Te–O": [96]}, "centre's_charge_e": {"intrinsic": 0.58, "Bader": 0.77}, "dipole_moment_D": 1.84, "highest_filled_level_eV": -5.98, "orbital_gap_eV": 4.51, "zero_point_energy_kJ_per_mol": 131.2, "entropy_at_298_K_J_per_mol_K": 315, "strongest_harmonic_infrared_bands_[cm⁻¹,km/mol]": [[344, 77], [615, 64], [1015, 52], [1459, 10], [3886, 95]], "atoms_Å": "Te 0.000 0.000 0.000; C -0.617 0.852 -1.849; H -1.684 0.684 -1.973; H -0.070 0.329 -2.636; H -0.379 1.912 -1.879; O -1.309 0.963 1.110; H -0.899 1.772 1.423"}}, {"species": "TeMe", "name": "methyltellurium", "formula": "CH3Te", "spin": "doublet", "⟨S²⟩_in_ωB97M-V": 0.753, "starts_relaxed": {"by the learned potential": 16, "by DFT, until clearly higher": 3}, "in_PBE0-D3(BJ)": {"bonds_to_the_centre": [{"ligand": "Me", "count": 1, "distances_Å": {"Te–C": 2.135}, "bond_order": 1.03, "relaxed_force_constant_N_per_m": 219, "ligand's_intrinsic_charge_e": -0.12}], "centre's_charge_e": {"intrinsic": 0.12, "Bader": 0.19}, "centre's_intrinsic_spin_population": 1.0, "dipole_moment_D": 1.29, "highest_filled_level_eV": -5.91, "orbital_gap_eV": 2.19, "zero_point_energy_kJ_per_mol": 91.1, "entropy_at_298_K_J_per_mol_K": 263, "strongest_harmonic_infrared_bands_[cm⁻¹,km/mol]": [[441, 16], [544, 4], [1250, 7], [1456, 10], [3070, 5]], "atoms_Å": "Te 0.000 0.000 0.000; C -0.967 1.304 1.387; H -1.546 2.053 0.854; H -0.231 1.764 2.041; H -1.639 0.683 1.980"}}, {"species": "OH", "name": "hydroxyl radical", "formula": "HO", "smiles": "[OH]", "spin": "doublet", "⟨S²⟩_in_ωB97M-V": 0.753}], "run_times": ["search over shapes, conformers and spins, with the learned potential OrbMol-v2, 3 runs (2 to 7 atoms): 14 to 38 s each on 4 vCPUs (AMD EPYC, Intel Xeon).", "PBE0-D3(BJ) relaxations and vibrations, in the DFT code, 3 runs (2 to 7 atoms): 5 to 146 s each on 4 vCPUs (AMD EPYC).", "single points in four functionals, with PBE0's charges and bond orders, in the DFT code, 3 runs (2 to 7 atoms): 8 to 59 s each on 4 vCPUs (AMD EPYC).", "PBE0 single points without and with spin–orbit coupling, in the DFT code, 3 runs (2 to 7 atoms): 4 to 15 s each on 4 vCPUs (AMD EPYC).", "CCSD(T) in a triple-zeta basis, and MP2 in a quadruple-zeta one, in the DFT code, 2 runs (5 to 7 atoms): 19 to 40 s each on 8 vCPUs (AMD EPYC).", "CCSD(T) in a triple-zeta basis, and MP2 in a quadruple-zeta one, in the DFT code (2 atoms): 3 s on 4 vCPUs (AMD EPYC).", "PBE0-D3(BJ) single points of the two unrelaxed fragments, in the DFT code (5 atoms): 9 s on 4 vCPUs (AMD EPYC)."]}